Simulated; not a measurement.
{"series": "dissociative adsorption, as the site's atoms change (reaction: BH₃(g) → BH₂* + H*; crystal: Si; face: (001)-2×1; cover of the other sites: none; site: neighbouring atoms of two dimers in one row)", "what_changes": "the site's atoms", "about": "These values are gathered from the members' own records, and the series may have further members that aren't given here. A pair of members is compared in the methods that have both. The methods disagree on it if two put it in opposite orders, each by more than any stated margin, and it's otherwise too close to tell if one is within that margin. Signs are counted likewise. A percentage is null where the mean size is within the margin. Agreement between methods doesn't show that they're right.", "quantities": [{"quantity": "the adsorption energy, in eV", "methods_and_checks": ["Plane-wave PAW DFT on slabs in the DFT code, with no zero-point terms. A learned potential proposed the structures, r²SCAN+rVV10 converged them, and any other method is a single point on those. This sort of step missed our check against measurements. Against 3 measured activation energies of hydrides' and HCl's sticking on Si(001) and Ge(001), with zero-point terms added and the lowest of our mechanisms for each, r²SCAN+rVV10 was off by 0.33 eV on average (98% of their mean size), and too low in each. On the same structures the error was 0.26 eV (77%) in HSE06-D3(BJ), 0.21 eV (62%) in rev-vdW-DF2, 0.19 eV (57%) in RPBE. An apparent activation energy of sticking is only a rough measure of the saddle's energy from the gas. RPBE has no dispersion term, so can put a state that dispersion binds, as it does a large adsorbed molecule, far too high. The methods' agreement is therefore also counted without it."], "members": [{"member": "at neighbouring atoms of two dimers in one row (bare Ge and bare Ge)", "note": "Its own record lists a doubt. In its lowest product a fragment is also bonded to a further atom of the surface, and other members may have missed such a form.", "r²SCAN+rVV10": -1.87, "HSE06-D3(BJ)": -1.84, "rev-vdW-DF2": -1.63, "RPBE": -1.31}, {"member": "at neighbouring atoms of two dimers in one row (bare Si and bare Ge)", "note": "Its own record lists a doubt. Its path starts with one bond already parted, for which no saddle was located. In its lowest product a fragment is also bonded to a further atom of the surface, and other members may have missed such a form. Its reaction energy is for the product in which BH₂ goes to the Si atom and H to the Ge atom, and its other values are for a path on which BH₂ goes to the Ge atom and H to the Si atom.", "r²SCAN+rVV10": -2.18, "HSE06-D3(BJ)": -2.13, "rev-vdW-DF2": -1.95, "RPBE": -1.63}, {"member": "at neighbouring atoms of two dimers in one row (bare Si and bare Si)", "note": "Its own record lists a doubt. Its path starts with one bond already parted, for which no saddle was located. In its lowest product a fragment is also bonded to a further atom of the surface, and other members may have missed such a form.", "r²SCAN+rVV10": -2.19, "HSE06-D3(BJ)": -2.14, "rev-vdW-DF2": -1.95, "RPBE": -1.64}], "agreement": {"margin": 0.03, "all methods but RPBE": {"on_each_member's_sign": {"agree": 3, "disagree": 0}, "on_each_pair's_order": {"agree": 2, "disagree": 0, "too_close_to_tell": 1}}, "all methods": {"on_each_member's_sign": {"agree": 3, "disagree": 0}, "on_each_pair's_order": {"agree": 2, "disagree": 0, "too_close_to_tell": 1}}, "HSE06-D3(BJ) against r²SCAN+rVV10": {"on_each_member's_sign": {"agree": 3, "disagree": 0}, "on_each_pair's_order": {"agree": 2, "disagree": 0, "too_close_to_tell": 1}, "mean_difference": 0.0433, "mean_absolute_difference_as_percent_of_the_mean_size": 2.1, "mean_absolute_difference_in_changes_between_members_as_percent_of_their_mean_size": 6.3}, "rev-vdW-DF2 against r²SCAN+rVV10": {"on_each_member's_sign": {"agree": 3, "disagree": 0}, "on_each_pair's_order": {"agree": 2, "disagree": 0, "too_close_to_tell": 1}, "mean_difference": 0.237, "mean_absolute_difference_as_percent_of_the_mean_size": 11.4, "mean_absolute_difference_in_changes_between_members_as_percent_of_their_mean_size": 3.1}, "RPBE against r²SCAN+rVV10": {"on_each_member's_sign": {"agree": 3, "disagree": 0}, "on_each_pair's_order": {"agree": 2, "disagree": 0, "too_close_to_tell": 1}, "mean_difference": 0.553, "mean_absolute_difference_as_percent_of_the_mean_size": 26.6, "mean_absolute_difference_in_changes_between_members_as_percent_of_their_mean_size": 3.1}}}, {"quantity": "the reaction energy, in eV", "methods_and_checks": ["Plane-wave PAW DFT on slabs in the DFT code, with no zero-point terms. A learned potential proposed the structures, r²SCAN+rVV10 converged them, and any other method is a single point on those. This sort of step missed our check against measurements. Against 3 measured activation energies of hydrides' and HCl's sticking on Si(001) and Ge(001), with zero-point terms added and the lowest of our mechanisms for each, r²SCAN+rVV10 was off by 0.33 eV on average (98% of their mean size), and too low in each. On the same structures the error was 0.26 eV (77%) in HSE06-D3(BJ), 0.21 eV (62%) in rev-vdW-DF2, 0.19 eV (57%) in RPBE. An apparent activation energy of sticking is only a rough measure of the saddle's energy from the gas. RPBE has no dispersion term, so can put a state that dispersion binds, as it does a large adsorbed molecule, far too high. The methods' agreement is therefore also counted without it."], "members": [{"member": "at neighbouring atoms of two dimers in one row (bare Ge and bare Ge)", "note": "Its own record lists a doubt. In its lowest product a fragment is also bonded to a further atom of the surface, and other members may have missed such a form.", "r²SCAN+rVV10": -2.1, "HSE06-D3(BJ)": -1.94, "rev-vdW-DF2": -1.68, "RPBE": -1.31}, {"member": "at neighbouring atoms of two dimers in one row (bare Si and bare Ge)", "note": "Its own record lists a doubt. In its lowest product a fragment is also bonded to a further atom of the surface, and other members may have missed such a form. Its reaction energy is for the product in which BH₂ goes to the Si atom and H to the Ge atom, and its other values are for a path on which BH₂ goes to the Ge atom and H to the Si atom.", "r²SCAN+rVV10": -2.2, "HSE06-D3(BJ)": -2.0, "rev-vdW-DF2": -1.76, "RPBE": -1.4}, {"member": "at neighbouring atoms of two dimers in one row (bare Si and bare Si)", "note": "Its own record lists a doubt. In its lowest product a fragment is also bonded to a further atom of the surface, and other members may have missed such a form.", "r²SCAN+rVV10": -2.64, "HSE06-D3(BJ)": -2.43, "rev-vdW-DF2": -2.27, "RPBE": -1.91}], "agreement": {"margin": 0.03, "all methods but RPBE": {"on_each_member's_sign": {"agree": 3, "disagree": 0}, "on_each_pair's_order": {"agree": 3, "disagree": 0}}, "all methods": {"on_each_member's_sign": {"agree": 3, "disagree": 0}, "on_each_pair's_order": {"agree": 3, "disagree": 0}}, "HSE06-D3(BJ) against r²SCAN+rVV10": {"on_each_member's_sign": {"agree": 3, "disagree": 0}, "on_each_pair's_order": {"agree": 3, "disagree": 0}, "mean_difference": 0.19, "mean_absolute_difference_as_percent_of_the_mean_size": 8.2, "mean_absolute_difference_in_changes_between_members_as_percent_of_their_mean_size": 9.3}, "rev-vdW-DF2 against r²SCAN+rVV10": {"on_each_member's_sign": {"agree": 3, "disagree": 0}, "on_each_pair's_order": {"agree": 3, "disagree": 0}, "mean_difference": 0.41, "mean_absolute_difference_as_percent_of_the_mean_size": 17.7, "mean_absolute_difference_in_changes_between_members_as_percent_of_their_mean_size": 13.0}, "RPBE against r²SCAN+rVV10": {"on_each_member's_sign": {"agree": 3, "disagree": 0}, "on_each_pair's_order": {"agree": 3, "disagree": 0}, "mean_difference": 0.773, "mean_absolute_difference_as_percent_of_the_mean_size": 33.4, "mean_absolute_difference_in_changes_between_members_as_percent_of_their_mean_size": 13.0}}}]}